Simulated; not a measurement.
{"material": "amorphous SiO₂/largely crystalline HfO₂ with an oxide layer of Ge", "family": "dipole layers between amorphous silica and largely crystalline hafnia", "design": {"dopant": "Ge", "codopant": null, "share": 50}, "added_cations_1e14_per_cm2": {"Ge": 7.26}, "method": "Learned potentials made this structure. NEP89 quenched the two films, and PET-MAD relaxed them, and then, with every mass set to 25 u, melted the middle of the stack at 5000 K, held it at 3200 K for 4.5 ps, cooled it to 1400 K in 9 ps and then to 100 K, and relaxed it. r²SCAN at 500 eV (PAW, Γ point, dipole correction) then relaxed it for up to 12 steps, towards 0.12 eV/Å. Atoms tagged 0 stayed where the potentials put them, and those tagged 2 moved as one body. The undoped stacks' and crystalline oxides' values were calculated beforehand in the DFT code, with the same PAW files. A threshold shift is the vacuum step of a blank, which is the same stack with a layer of HfO₂, less this stack's.", "check_against_measurements": "This method missed its check: for six elements, differences between mean shifts were 0.32 V off, where 0.25 was allowed and predicting no change gives 0.44. That supports a large change's direction, and not its size. The other quantities are unchecked. No measured shift was compared for Ge.", "limits": "There is no silicon channel, gate metal or fixed charge, and the layer was put at the interface by hand. The potentials have no explicit long-range electrostatics. PET-MAD's energies favour large dipoles more than r²SCAN's do, so it probably exaggerates differences between layers. The slab's free faces can set its gap. The melt's height is fixed by an assumed volume for each oxide, which the added thickness mostly repeats.", "note": "This is one small glass. Its step scatters from glass to glass by 0.6 to 1.2 V, depending on the layer, so only the mean of many is a prediction. A state's shares are as the DFT code divides it among the atoms, and another division would give other shares.", "zero_of_the_shifts": "The blank only adds HfO₂ to HfO₂, which should shift nothing, yet its vacuum step lies 0.26 ± 0.05 V from that of the stack with no layer, for an unknown cause. So the zero of these shifts is unsure by about that much, and those from the blank were mostly more negative than the measured ones.", "threshold_shift_of_all_cells_V": {"mean": 0.011, "standard_error": 0.078, "cells": 122, "mean_from_the_stack_with_no_layer": 0.277}, "r2SCAN": {"vacuum_step_hafnia_less_silica_eV": -1.353, "slab_gap_eV": 4.253, "highest_filled_state_shares": {"O": 0.95, "Si": 0.0, "Hf": 0.04, "Ge": 0.01}, "lowest_empty_state_shares": {"O": 0.57, "Si": 0.01, "Hf": 0.19, "Ge": 0.22}, "threshold_shift_V": -0.012, "largest_force_left_eV_per_angstrom": 0.306, "dopants": {"Ge": {"effective_coordination_number": 4.13, "oxygen_bond_angstrom": 1.764, "share_of_its_oxygens_on_Si": 0.29, "share_of_its_oxygens_on_Hf": 0.61}}, "Si_O_Si_bridges": 41, "oxygens_on_one_Si": 14, "O_O_bonds": 0}, "structure_from_the_learned_potentials": {"cell_angstrom": [10.5, 10.5, 29.0], "elements": "O O O O O Si Si O Si Si Si Si O O O O O O Si O O O Si O Si Si O Si Si O O O O O O Si O O O O Si O O O O Si Si Si O O O Si Si Si O O O O O O O Si O O O Si O O Si Si O O Hf O O O Hf Hf O O O O Hf O O Hf O O Hf O Hf O O O Hf O O O O O Hf Hf O O O O O O O Hf O O O O O O O Hf Hf Hf Hf O O O O O Hf O O Hf Hf O O Hf Hf O O Hf Hf O Hf Hf O O O O O O O Ge O O O O O Ge Ge O O Ge Ge O O O Ge O Ge Ge", "tags": "000111011101001011000011101100111010001100010100101011000010011110001111122112112121112111222211122221122222211211121122211122222212112112111221111111111111111111111111", "positions_angstrom": [[0.65, 7.372, 8.684], [7.923, 1.244, 8.912], [8.606, 9.774, 5.899], [1.23, 9.295, 15.806], [3.46, 9.36, 9.48], [7.335, 7.252, 9.988], [7.054, 9.508, 6.342], [6.208, 8.428, 10.073], [8.112, 2.852, 9.292], [4.59, 8.516, 10.343], [3.577, 5.791, 7.274], [3.672, 10.344, 12.465], [9.646, 9.429, 8.207], [1.666, 3.479, 5.347], [8.861, 7.857, 10.19], [0.365, 2.667, 7.446], [6.08, 4.018, 12.68], [1.286, 5.572, 13.901], [6.63, 6.561, 7.077], [2.725, 1.775, 6.969], [2.504, 6.864, 6.675], [7.392, 6.573, 8.522], [9.846, 1.29, 13.934], [2.614, 0.401, 11.361], [6.144, 4.536, 11.068], [6.426, 0.661, 8.65], [5.854, 0.474, 10.183], [9.823, 3.592, 11.769], [10.016, 9.482, 6.639], [9.395, 3.806, 5.575], [6.83, 3.423, 10.131], [6.882, 6.003, 10.976], [4.307, 8.96, 11.885], [0.58, 0.2, 6.456], [8.506, 1.78, 14.779], [1.262, 1.297, 7.459], [8.175, 3.65, 7.888], [7.003, 2.709, 5.648], [0.736, 1.335, 14.793], [4.281, 7.008, 10.055], [0.353, 3.848, 6.299], [1.536, 0.612, 8.887], [5.041, 6.431, 7.366], [5.091, 0.716, 12.659], [3.737, 4.37, 6.529], [1.366, 8.286, 17.047], [5.783, 1.675, 5.958], [3.136, 2.977, 5.964], [7.338, 1.564, 12.281], [4.432, 2.27, 5.231], [10.396, 7.705, 17.326], [7.929, 3.869, 6.301], [3.491, 5.657, 10.204], [2.091, 10.122, 10.02], [6.676, 9.743, 7.915], [6.801, 7.912, 6.172], [5.627, 1.62, 7.592], [6.175, 0.134, 5.516], [4.542, 5.301, 14.796], [0.434, 5.36, 6.916], [0.163, 8.031, 6.222], [10.182, 8.459, 9.413], [0.767, 9.214, 10.387], [2.534, 5.905, 11.469], [2.955, 10.207, 13.865], [0.928, 6.899, 7.128], [2.892, 5.455, 8.706], [7.207, 5.324, 6.191], [6.459, 0.352, 11.706], [1.844, 4.907, 12.547], [0.773, 4.219, 11.56], [2.274, 3.863, 15.867], [9.13, 7.948, 18.831], [1.514, 0.157, 21.757], [10.258, 8.262, 23.767], [4.627, 9.044, 19.616], [4.576, 4.191, 19.147], [3.261, 1.574, 22.24], [9.236, 7.641, 13.111], [1.318, 1.342, 18.086], [6.762, 0.204, 23.711], [7.721, 7.508, 17.121], [10.259, 6.822, 22.243], [4.789, 3.049, 17.581], [4.528, 2.489, 14.854], [8.25, 4.411, 19.855], [5.009, 7.937, 21.953], [3.409, 1.04, 20.052], [1.459, 0.124, 19.559], [5.353, 0.467, 17.972], [5.01, 9.41, 23.342], [8.521, 5.408, 21.757], [3.26, 0.204, 23.713], [8.507, 7.934, 21.955], [6.457, 2.008, 14.033], [10.31, 4.222, 20.094], [10.016, 2.33, 12.731], [6.756, 8.263, 23.769], [5.01, 2.688, 21.95], [6.762, 5.453, 23.712], [5.01, 4.16, 23.34], [1.417, 5.619, 19.707], [10.096, 9.651, 19.35], [10.263, 5.453, 23.717], [3.26, 5.455, 23.715], [3.261, 8.264, 23.767], [8.521, 0.157, 21.757], [1.512, 5.407, 21.758], [10.262, 0.202, 23.715], [6.81, 9.602, 16.849], [8.149, 0.858, 17.343], [8.511, 2.685, 21.955], [2.115, 9.016, 18.348], [10.354, 6.919, 20.115], [9.435, 5.504, 15.187], [1.51, 7.935, 21.956], [10.176, 3.305, 16.58], [0.76, 5.161, 15.905], [3.259, 6.824, 22.242], [6.758, 6.824, 22.243], [1.511, 9.41, 23.342], [3.172, 6.604, 19.932], [7.658, 6.435, 19.524], [8.797, 2.707, 18.743], [5.015, 0.161, 21.756], [10.262, 3.013, 23.764], [8.511, 9.408, 23.342], [6.759, 3.014, 23.766], [1.513, 2.685, 21.953], [1.513, 4.159, 23.342], [8.535, 0.622, 19.367], [3.263, 3.013, 23.766], [2.373, 7.022, 16.869], [0.456, 3.04, 18.543], [6.76, 1.575, 22.241], [7.711, 4.646, 17.68], [6.357, 3.872, 19.98], [8.514, 4.159, 23.341], [3.93, 7.798, 18.276], [6.632, 1.069, 20.142], [8.298, 2.806, 16.671], [10.262, 1.572, 22.24], [5.012, 5.41, 21.756], [2.574, 3.893, 19.402], [7.616, 9.271, 15.038], [2.928, 3.763, 13.009], [3.159, 0.727, 16.415], [5.168, 5.958, 18.179], [9.346, 3.128, 10.289], [8.372, 9.124, 13.503], [4.607, 4.539, 10.569], [10.404, 1.472, 20.155], [7.623, 9.357, 18.81], [8.886, 4.743, 12.472], [7.097, 6.371, 14.009], [6.132, 4.988, 14.211], [2.007, 0.23, 15.23], [6.061, 0.849, 15.671], [6.928, 3.693, 15.15], [5.021, 0.24, 19.767], [3.474, 3.873, 14.658], [9.654, 10.299, 13.36], [0.762, 5.075, 17.905], [5.181, 8.465, 16.934], [8.826, 6.046, 13.674], [7.19, 9.492, 12.205], [4.677, 1.538, 16.651], [6.904, 6.2, 17.872]]}, "structure_after_r2SCAN": {"cell_angstrom": [10.5, 10.5, 29.0], "elements": "O O O O O Si Si O Si Si Si Si O O O O O O Si O O O Si O Si Si O Si Si O O O O O O Si O O O O Si O O O O Si Si Si O O O Si Si Si O O O O O O O Si O O O Si O O Si Si O O Hf O O O Hf Hf O O O O Hf O O Hf O O Hf O Hf O O O Hf O O O O O Hf Hf O O O O O O O Hf O O O O O O O Hf Hf Hf Hf O O O O O Hf O O Hf Hf O O Hf Hf O O Hf Hf O Hf Hf O O O O O O O Ge O O O O O Ge Ge O O Ge Ge O O O Ge O Ge Ge", "tags": "000111011101001011000011101100111010001100010100101011000010011110001111122112112121112111222211122221122222211211121122211122222212112112111221111111111111111111111111", "positions_angstrom": [[0.65, 7.372, 8.684], [7.923, 1.244, 8.912], [8.606, 9.774, 5.899], [1.025, 9.466, 15.725], [3.451, 9.344, 9.461], [7.339, 7.257, 9.983], [7.054, 9.508, 6.342], [6.226, 8.444, 10.068], [8.094, 2.861, 9.285], [4.6, 8.51, 10.309], [3.577, 5.791, 7.274], [3.655, 10.292, 12.449], [9.646, 9.429, 8.207], [1.666, 3.479, 5.347], [8.866, 7.848, 10.186], [0.365, 2.667, 7.446], [6.069, 4.039, 12.641], [1.315, 5.826, 13.773], [6.63, 6.561, 7.077], [2.725, 1.775, 6.969], [2.504, 6.864, 6.675], [7.392, 6.573, 8.522], [9.794, 1.35, 13.827], [2.62, 0.386, 11.346], [6.133, 4.547, 11.035], [6.426, 0.661, 8.65], [5.808, 0.464, 10.152], [9.798, 3.686, 11.723], [10.016, 9.482, 6.639], [9.395, 3.806, 5.575], [6.795, 3.426, 10.093], [6.877, 6.008, 10.964], [4.284, 8.91, 11.858], [0.58, 0.2, 6.456], [8.42, 1.768, 14.649], [1.262, 1.297, 7.459], [8.175, 3.65, 7.888], [7.003, 2.709, 5.648], [0.719, 1.448, 14.624], [4.352, 7.003, 9.963], [0.353, 3.848, 6.299], [1.536, 0.612, 8.887], [5.041, 6.431, 7.366], [5.065, 0.671, 12.632], [3.737, 4.37, 6.529], [1.226, 8.401, 16.894], [5.783, 1.675, 5.958], [3.136, 2.977, 5.964], [7.283, 1.598, 12.179], [4.432, 2.27, 5.231], [10.315, 7.683, 17.165], [7.929, 3.869, 6.301], [3.512, 5.69, 10.174], [2.088, 10.112, 10.011], [6.676, 9.743, 7.915], [6.801, 7.912, 6.172], [5.627, 1.62, 7.592], [6.175, 0.134, 5.516], [4.526, 5.361, 14.705], [0.434, 5.36, 6.916], [0.163, 8.031, 6.222], [10.183, 8.458, 9.413], [0.767, 9.211, 10.383], [2.543, 6.03, 11.396], [2.912, 10.141, 13.838], [0.928, 6.899, 7.128], [2.892, 5.455, 8.706], [7.207, 5.324, 6.191], [6.431, 0.348, 11.666], [1.82, 5.061, 12.464], [0.719, 4.374, 11.515], [2.218, 4.092, 15.767], [9.015, 7.897, 18.682], [1.363, 0.118, 21.606], [10.107, 8.223, 23.617], [4.547, 9.005, 19.464], [4.438, 4.231, 19.047], [3.11, 1.535, 22.09], [9.25, 7.68, 13.091], [1.211, 1.289, 17.954], [6.612, 0.165, 23.561], [7.615, 7.466, 16.978], [10.108, 6.783, 22.093], [4.698, 3.078, 17.482], [4.447, 2.542, 14.752], [8.093, 4.352, 19.727], [4.859, 7.898, 21.803], [3.265, 0.975, 19.909], [1.318, 0.097, 19.429], [5.223, 0.458, 17.835], [4.86, 9.371, 23.192], [8.37, 5.369, 21.607], [3.109, 0.165, 23.563], [8.356, 7.895, 21.805], [6.41, 2.062, 13.919], [10.16, 4.171, 19.91], [9.973, 2.387, 12.625], [6.606, 8.224, 23.619], [4.859, 2.649, 21.8], [6.611, 5.414, 23.562], [4.86, 4.12, 23.19], [1.27, 5.527, 19.55], [9.978, 9.587, 19.199], [10.112, 5.414, 23.567], [3.11, 5.416, 23.564], [3.11, 8.225, 23.617], [8.371, 0.118, 21.607], [1.362, 5.368, 21.608], [10.112, 0.163, 23.564], [6.71, 9.582, 16.73], [8.068, 0.722, 17.238], [8.36, 2.646, 21.804], [2.02, 9.001, 18.204], [10.217, 6.863, 19.958], [9.537, 5.558, 15.159], [1.359, 7.896, 21.806], [9.95, 3.054, 16.534], [0.936, 5.621, 15.802], [3.108, 6.786, 22.092], [6.607, 6.785, 22.093], [1.36, 9.37, 23.192], [3.031, 6.546, 19.715], [7.514, 6.411, 19.409], [8.558, 2.613, 18.683], [4.864, 0.122, 21.606], [10.112, 2.974, 23.614], [8.36, 9.369, 23.192], [6.608, 2.975, 23.616], [1.362, 2.646, 21.803], [1.362, 4.12, 23.192], [8.396, 0.544, 19.26], [3.112, 2.974, 23.616], [2.221, 7.147, 16.527], [0.268, 2.96, 18.347], [6.609, 1.536, 22.091], [7.613, 4.616, 17.588], [6.195, 3.855, 19.882], [8.363, 4.12, 23.191], [3.845, 7.809, 18.131], [6.487, 1.028, 20.002], [8.113, 2.696, 16.606], [10.111, 1.533, 22.09], [4.861, 5.371, 21.606], [2.48, 3.847, 19.321], [7.579, 9.289, 14.954], [2.847, 3.877, 12.938], [3.066, 0.816, 16.295], [5.06, 5.976, 18.038], [9.329, 3.215, 10.245], [8.375, 9.163, 13.446], [4.591, 4.555, 10.566], [10.262, 1.421, 20.004], [7.482, 9.279, 18.715], [8.849, 4.791, 12.471], [7.12, 6.4, 14.002], [6.126, 5.035, 14.163], [1.927, 0.314, 15.113], [6.019, 0.927, 15.584], [6.877, 3.72, 15.082], [4.888, 0.221, 19.618], [3.429, 3.953, 14.572], [9.645, 10.343, 13.273], [0.687, 4.994, 17.716], [5.049, 8.468, 16.762], [8.851, 6.089, 13.679], [7.188, 9.508, 12.159], [4.602, 1.586, 16.533], [6.802, 6.165, 17.751]]}, "run_times": ["melt and quench of 2 cells with the learned potential PET-MAD, 64 runs (168 atoms): 2,081 to 5,471 s each on 4 vCPUs (AMD EPYC, Intel Xeon).", "r²SCAN relaxation, 127 runs (168 atoms): 105 to 749 s each on 16 vCPUs (AMD EPYC, Intel Xeon).", "HSE06 single point, 4 runs (168 atoms): 431 to 1,491 s each on 16 vCPUs (AMD EPYC, Intel Xeon)."]}